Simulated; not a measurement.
{"formula": "Ba2AgCuSe2F2", "space_group": "P-4m2", "property": "effective masses", "method": {"name": "r²SCAN without spin–orbit coupling or phonons, as the bare bands' conductivity masses, averaged over each edge's carriers at 300 K", "program": "The DFT code and BoltzTraP2 26.3.1", "known_error": "In our tests against HSE06 with spin–orbit coupling, r²SCAN's mean masses were 8% off for the electrons of 12 semiconductors and 13% off for the holes of nine, which were mostly too light."}, "notes": ["A carrier's mass is the harmonic mean over directions.", "The distance to the next band is the least at one k-point, among the states within 0.1 eV of the edge.", "Spin–orbit coupling splits a degenerate valence top, and can make the holes' density-of-states mass lighter.", "Values are capped at 50 mₑ. A heavier mass is only rough, and the interpolation's noise can make it far too light.", "The remaining notes are on the crystal's structure and ground state.", "r²SCAN puts Cu's and Ag's filled d levels too high, so such a compound's gap is typically 0.6 to 1.1 eV too narrow, and can close."], "values": {"electron_mass_mₑ": 0.35, "electron_masses_by_direction_mₑ": {"in the ab plane": 0.31, "along c": 0.46}, "electron_density_of_states_mass_mₑ": 0.34, "effective_density_of_conduction_states_at_300_K_per_cm3": 5e+18, "conduction_bottom_at": "Γ", "distance_to_the_next_conduction_band_eV": 0.6, "hole_mass_mₑ": 1.1, "hole_masses_by_direction_mₑ": {"in the ab plane": 0.73, "along c": "over 50"}, "hole_density_of_states_mass_mₑ": 3.5, "effective_density_of_valence_states_at_300_K_per_cm3": 1.6e+20, "valence_top_at": "Γ", "distance_to_the_next_valence_band_eV": 0.0}, "structure": {"cell": {"a": 4.302, "c": 9.312}, "sites": [["Ag", "1a", 0, 0, 0], ["Ba", "2g", 0, 0.5, 0.3354], ["Cu", "1b", 0.5, 0.5, 0], ["Se", "2g", 0, 0.5, 0.8316], ["F", "1c", 0.5, 0.5, 0.5], ["F", "1d", 0, 0, 0.5]], "relaxed_in": "r²SCAN", "starting_structure": "a calculated one from the Open Quantum Materials Database"}, "ground_state": {"method": "r²SCAN", "program": "dft", "energy_above_hull_meV_per_atom": 27, "magnetic_order": "none"}, "notes_on_the_results": {"notes": ["Holes, whose edge lies at Γ: 0.73 mₑ in the ab plane and 110 along c, with a harmonic mean of 1.09. Their density-of-states mass, with all bands and valleys, is 3.50 mₑ. Two bands meet at the edge."]}, "run_times": {"this_property": ["r²SCAN single point with band energies, 3 runs (8 atoms, 64 k-points): from 12 s (bands at 1 k-point) to 21 s (bands at 85 k-points) on 4 vCPUs (AMD EPYC), summing to 50 s.", "r²SCAN single point with band energies, 4 runs (8 atoms, 64 k-points): from 11 s (bands at 174 k-points) to 16 s (bands at 320 k-points) on 16 vCPUs (AMD EPYC), summing to 54 s.", "BoltzTraP2, band interpolation and Boltzmann transport (8 atoms, 3 bands, 520 irreducible k-points): 14 s on 4 vCPUs (Intel Xeon).", "Together these used 19 vCPU-minutes."]}}